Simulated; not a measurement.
{"formula": "LiHg3", "space_group": "P6_3/mmc", "property": "electric field gradients and quadrupole couplings", "method": {"name": "r²SCAN", "program": "dft", "known_error": "These runs use's own PAW data, which differ from the ground state's."}, "notes": ["The gradients are for atoms at rest. Vzz is the tensor's principal value of largest size. A coupling is the size of eQVzz/h, for the isotope's tabulated quadrupole moment Q (Stone, IAEA, INDC(NDS)-0833, 2021).", "Spin–orbit coupling is left out, which can move the gradients at and beside Hg. In our tests it moved some heavy elements' by next to nothing, and Bi's in Bi₂Se₃ by over half.", "We haven't compared a gradient at Hg with measurement, so the known error doesn't cover it."], "caution": "Some of these results are doubtful; see the notes after them.", "structure": {"cell": {"a": 6.415, "c": 4.824}, "sites": [["Li", "2c", "1/3", "2/3", 0.25], ["Hg", "6h", 0.8285, 0.657, 0.25]], "relaxed_in": "r²SCAN", "starting_structure": "a calculated one from the Materials Project"}, "values": {"sites": {"Li": {"Vzz_1e21_V_per_m2": -0.02}, "Hg": {"Vzz_1e21_V_per_m2": -4.08, "asymmetry": 0.55, "Vzz_axis": "along c", "isotope": "201Hg", "quadrupole_coupling_size_MHz": 38.2, "highest_NQR_line_MHz": 20.0}}}, "ground_state": {"method": "r²SCAN", "program": "dft", "energy_above_hull_meV_per_atom": 7, "magnetic_order": "none"}, "notes_on_the_results": {"notes": ["At Hg, a coarser mesh of k-points changes the gradient by 12%.", "At Li, a coarser mesh of k-points may change the gradient by up to a quarter, or by 0.04 × 10²¹ V/m² where it is small.", "At Li the asymmetry comes out as 0.00, and 7Li's coupling and highest NQR line as 0.016 and 0.008 MHz. Only Vzz is given as a value, and it shows only that the gradient is near zero, since in a metal so small a one may be mostly the k-mesh's noise.", "The remaining notes are on the crystal's structure and ground state.", "Learned potentials relaxed some other structures of this formula and put them higher, and DFT didn't calculate them, so one may still be lower."]}, "run_times": {"this_property": ["r²SCAN single point with electric field gradients (8 atoms, 2,873 k-points): 94 s on 4 vCPUs (Intel Xeon).", "r²SCAN single point with electric field gradients on a coarser k-mesh as a check (8 atoms, 1,300 k-points): 45 s on 4 vCPUs (Intel Xeon).", "Together these used 9.3 vCPU-minutes."]}}